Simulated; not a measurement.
{"material": "amorphous HfO₂ on InAs", "family": "amorphous insulators on silicon, germanium and other cubic channels", "design": {"channel": "InAs", "host": "Hf", "guest": null, "share": 0.1, "nitrogen": 0}, "what": "one periodic stack of amorphous HfO₂ and InAs(001), with two interfaces", "formula": "Hf50In48As40O112", "method": "A stack is periodic, with two abrupt interfaces on InAs(001), and has no native oxide, interlayer, hydrogen or fixed charge. Both of the channel's faces end in In. The insulator has just enough extra anions to take the electrons of the faces' cut bonds. The insulator was melted and quenched between the faces by the learned potential PET-MAD, with every mass set to 25 u, under restraints that keep the channel whole, its back bonds free of anions, the anions apart and the film unpolarised. Then r²SCAN relaxed it for up to about eight steps at one k-point, with the channel's inner planes held, and lined up the two sides by the potentials at their atoms. The insulator's edges are medians over 6 cells of the glass alone, which PET-MAD quenched and r²SCAN relaxed. They are from PBE0 with 1/ε∞ of exact exchange, in one snapshot of PET-MAD's zero-point and 300 K vibrations. The channel's edges are HSE06's at r²SCAN's lattice, with the valence edge raised as spin–orbit coupling raises r²SCAN's. The code is our DFT code, but for the channel's lattice and spin–orbit shift and the glass's ε∞, which are VASP's.", "check_against_measurements": {"summary": "This method failed its check, against internal photoemission from one group on 12 channels and photoemission from seven groups on silicon. Between channels, a change in the insulator's conduction edge over the channel's valence edge was 0.68 eV off (root mean square), where 0.5 was allowed and predicting no change gives 0.70. A change of insulator was 0.69 eV off for electrons, against 0.64, and 0.87 for holes, against 0.92. Without silica, both were about twice as far off as predicting no change. Against internal photoemission, the conduction edges of insulators other than silica lay 0.5 eV too low on silicon, on average, and 0.5 eV too high on germanium. Barriers for holes were 0.7 eV too high on average, and Al₂O₃'s and HfO₂'s on silicon 0.9 to 2.3 eV too high. Nine of the alloy channels weren't compared, SiGe among them. The channel's gap, which the barrier for electrons subtracts, is unchecked, as are the density, the permittivity and the bonds.", "properties": {}}, "caveats": ["The potential feels no long-range field, and it sets where the ions near the interface end up, and so the interface's dipole. Melting eight pairs again in r²SCAN moved their mean barriers by up to 0.7 eV, and the standard errors leave that out.", "A stack has a gap if r²SCAN gives it over 0.3 eV at its one k-point. The others are averaged in, and the mean is unsound if they are the majority.", "By our own rule, a cell is partly crystallised if its cations' strongest Bragg peak is over half a perfect crystal's. Glassy ones have 0.15 to 0.4 of it, and some lie between.", "The hybrid's gaps of these glasses can miss those of real films by about 2 eV either way. Silica's is 9.9 eV against a measured 8.9 (Afanas'ev and Stesmans, 2000)."], "this_stack": {"electron_barrier_ev": 3.558, "hole_barrier_ev": 2.439, "r2scan_gap_at_one_k_point_ev": 1.299}, "mean_of_all_stacks": {"electron_barrier_ev": 3.348, "hole_barrier_ev": 2.649, "percent_with_a_gap": 100.0}, "partly_crystallised": false, "strongest_bragg_peak_of_the_cations": 0.278, "mean_atom_of_the_channel_faces": {"bonds_to_insulator_anions": 2.375, "bonds_to_insulator_cations": 0.188, "bonds_along_the_face": 0.0, "share_with_under_four_bonds": 0.0}, "largest_force_left_ev_angstrom": 0.103, "quench_ps": 13.8, "structure_from_learned_potential": {"lattice_angstrom": [[12.219, 0.0, 0.0], [0.0, 12.219, 0.0], [0.0, 0.0, 31.803]], "sites_fractional": [["In", 0.9873, 0.9807, 0.4646], ["In", 0.2141, 0.3004, 0.4913], ["In", 0.0299, 0.5325, 0.486], ["In", 0.2486, 0.7571, 0.4753], ["In", 0.4891, 0.0167, 0.4762], ["In", 0.7256, 0.2398, 0.486], ["In", 0.4757, 0.4661, 0.4814], ["In", 0.7617, 0.7726, 0.4723], ["As", 0.114, 0.3924, 0.4297], ["As", 0.3483, 0.1419, 0.4377], ["As", 0.1283, 0.8696, 0.4231], ["As", 0.3809, 0.6218, 0.435], ["As", 0.6222, 0.3711, 0.4335], ["As", 0.8726, 0.1423, 0.4338], ["As", 0.6092, 0.8779, 0.4316], ["As", 0.8768, 0.6228, 0.4345], ["In", 0.0005, 0.2544, 0.3834], ["In", 0.2569, 0.0084, 0.3833], ["In", 0.9935, 0.7425, 0.3815], ["In", 0.2542, 0.5042, 0.3838], ["In", 0.4921, 0.2424, 0.3859], ["In", 0.7489, 0.0041, 0.3862], ["In", 0.4974, 0.7456, 0.3834], ["In", 0.7491, 0.499, 0.3853], ["As", 0.125, 0.125, 0.3362], ["As", 0.375, 0.375, 0.3362], ["As", 0.125, 0.625, 0.3362], ["As", 0.375, 0.875, 0.3362], ["As", 0.625, 0.125, 0.3362], ["As", 0.875, 0.375, 0.3362], ["As", 0.625, 0.625, 0.3362], ["As", 0.875, 0.875, 0.3362], ["In", 0.0, 0.0, 0.2881], ["In", 0.25, 0.25, 0.2881], ["In", 0.0, 0.5, 0.2881], ["In", 0.25, 0.75, 0.2881], ["In", 0.5, 0.0, 0.2881], ["In", 0.75, 0.25, 0.2881], ["In", 0.5, 0.5, 0.2881], ["In", 0.75, 0.75, 0.2881], ["As", 0.125, 0.375, 0.2401], ["As", 0.375, 0.125, 0.2401], ["As", 0.125, 0.875, 0.2401], ["As", 0.375, 0.625, 0.2401], ["As", 0.625, 0.375, 0.2401], ["As", 0.875, 0.125, 0.2401], ["As", 0.625, 0.875, 0.2401], ["As", 0.875, 0.625, 0.2401], ["In", 0.0, 0.25, 0.1921], ["In", 0.25, 0.0, 0.1921], ["In", 0.0, 0.75, 0.1921], ["In", 0.25, 0.5, 0.1921], ["In", 0.5, 0.25, 0.1921], ["In", 0.75, 0.0, 0.1921], ["In", 0.5, 0.75, 0.1921], ["In", 0.75, 0.5, 0.1921], ["As", 0.125, 0.125, 0.1441], ["As", 0.375, 0.375, 0.1441], ["As", 0.125, 0.625, 0.1441], ["As", 0.375, 0.875, 0.1441], ["As", 0.625, 0.125, 0.1441], ["As", 0.875, 0.375, 0.1441], ["As", 0.625, 0.625, 0.1441], ["As", 0.875, 0.875, 0.1441], ["In", 0.0017, 0.9962, 0.0948], ["In", 0.2547, 0.243, 0.097], ["In", 0.9981, 0.5002, 0.0962], ["In", 0.2474, 0.7556, 0.0983], ["In", 0.5101, 0.9917, 0.0961], ["In", 0.75, 0.2516, 0.0946], ["In", 0.5154, 0.487, 0.098], ["In", 0.7584, 0.7512, 0.0937], ["As", 0.1255, 0.3693, 0.0517], ["As", 0.3847, 0.1201, 0.0505], ["As", 0.1406, 0.8873, 0.0478], ["As", 0.3869, 0.6254, 0.0591], ["As", 0.6453, 0.386, 0.043], ["As", 0.8793, 0.1321, 0.043], ["As", 0.6557, 0.9003, 0.0442], ["As", 0.8877, 0.6273, 0.0444], ["In", 0.9959, 0.2697, 0.9971], ["In", 0.2592, 0.0233, 0.9947], ["In", 0.0508, 0.727, 0.0049], ["In", 0.2729, 0.4888, 0.0153], ["In", 0.4999, 0.2611, 0.0069], ["In", 0.7483, 0.0737, 0.9813], ["In", 0.5371, 0.7398, 0.0215], ["In", 0.7764, 0.5151, 0.9854], ["O", 0.5216, 0.3871, 0.6169], ["O", 0.2371, 0.8874, 0.9548], ["O", 0.2789, 0.1311, 0.8073], ["O", 0.0491, 0.7232, 0.686], ["O", 0.832, 0.9259, 0.484], ["O", 0.6104, 0.0826, 0.7985], ["O", 0.1593, 0.4216, 0.9373], ["O", 0.0741, 0.9727, 0.6154], ["O", 0.0072, 0.3738, 0.8579], ["O", 0.4236, 0.8294, 0.6976], ["O", 0.7656, 0.5003, 0.5357], ["Hf", 0.9596, 0.1077, 0.7892], ["Hf", 0.4427, 0.054, 0.7889], ["O", 0.4423, 0.0998, 0.8528], ["O", 0.2568, 0.3067, 0.6004], ["Hf", 0.9715, 0.125, 0.8958], ["Hf", 0.5924, 0.3051, 0.7608], ["Hf", 0.1996, 0.129, 0.74], ["Hf", 0.509, 0.5403, 0.8127], ["Hf", 0.8444, 0.9405, 0.5483], ["Hf", 0.5157, 0.8041, 0.7533], ["O", 0.1007, 0.014, 0.901], ["Hf", 0.5645, 0.2649, 0.6557], ["Hf", 0.2645, 0.2878, 0.9382], ["O", 0.4256, 0.7945, 0.5983], ["Hf", 0.7929, 0.3835, 0.69], ["O", 0.6574, 0.1393, 0.624], ["Hf", 0.9843, 0.436, 0.9159], ["O", 0.161, 0.6378, 0.5049], ["Hf", 0.5157, 0.1035, 0.9123], ["Hf", 0.0283, 0.57, 0.6618], ["O", 0.4661, 0.8227, 0.873], ["O", 0.6255, 0.6162, 0.9882], ["O", 0.0063, 0.2575, 0.9299], ["O", 0.4146, 0.2418, 0.912], ["O", 0.1051, 0.4869, 0.7983], ["O", 0.8704, 0.1841, 0.8493], ["Hf", 0.3039, 0.1537, 0.6221], ["O", 0.8443, 0.0701, 0.9274], ["O", 0.8001, 0.1187, 0.779], ["Hf", 0.3413, 0.7649, 0.8338], ["O", 0.3475, 0.0564, 0.7351], ["O", 0.1674, 0.2837, 0.7554], ["O", 0.7143, 0.5704, 0.6084], ["O", 0.2531, 0.9002, 0.8582], ["O", 0.3369, 0.9873, 0.6342], ["O", 0.6477, 0.8472, 0.7907], ["Hf", 0.7163, 0.9837, 0.7598], ["O", 0.019, 0.7959, 0.9488], ["O", 0.1184, 0.7182, 0.6043], ["O", 0.864, 0.4017, 0.7496], ["O", 0.8941, 0.1018, 0.5576], ["O", 0.585, 0.6911, 0.7163], ["Hf", 0.7787, 0.5985, 0.8759], ["O", 0.1937, 0.1335, 0.676], ["O", 0.0792, 0.1679, 0.8403], ["O", 0.4719, 0.6043, 0.654], ["O", 0.6038, 0.1285, 0.501], ["O", 0.6795, 0.2613, 0.7094], ["Hf", 0.8259, 0.2118, 0.5997], ["O", 0.9969, 0.9271, 0.6857], ["O", 0.9817, 0.5926, 0.5454], ["O", 0.3561, 0.5816, 0.8387], ["O", 0.9735, 0.7371, 0.7849], ["O", 0.982, 0.2799, 0.7885], ["O", 0.8876, 0.9296, 0.7675], ["O", 0.2017, 0.6853, 0.805], ["O", 0.4617, 0.2285, 0.7834], ["O", 0.5581, 0.9488, 0.6462], ["Hf", 0.3884, 0.3976, 0.5757], ["O", 0.1825, 0.6183, 0.9799], ["Hf", 0.5166, 0.5293, 0.7054], ["Hf", 0.0463, 0.6296, 0.8276], ["O", 0.8665, 0.8874, 0.6086], ["Hf", 0.2282, 0.5781, 0.9226], ["Hf", 0.834, 0.6271, 0.5662], ["O", 0.8241, 0.7414, 0.7096], ["O", 0.2347, 0.2814, 0.874], ["O", 0.5306, 0.4625, 0.5432], ["O", 0.5015, 0.361, 0.7046], ["O", 0.8628, 0.0947, 0.6433], ["O", 0.3581, 0.3553, 0.9853], ["Hf", 0.7231, 0.9625, 0.6393], ["O", 0.2616, 0.7318, 0.8987], ["O", 0.9205, 0.3334, 0.5819], ["O", 0.6372, 0.698, 0.8968], ["O", 0.6194, 0.9878, 0.8863], ["O", 0.6378, 0.21, 0.8856], ["Hf", 0.0811, 0.3354, 0.5819], ["O", 0.3623, 0.3593, 0.5132], ["O", 0.7435, 0.9739, 0.7001], ["O", 0.4754, 0.9953, 0.5431], ["Hf", 0.2656, 0.5329, 0.7887], ["O", 0.4657, 0.7508, 0.9604], ["O", 0.3871, 0.5459, 0.9293], ["Hf", 0.1217, 0.8502, 0.9091], ["Hf", 0.6409, 0.8402, 0.8566], ["O", 0.5435, 0.9727, 0.739], ["O", 0.5873, 0.466, 0.7663], ["O", 0.6498, 0.531, 0.8446], ["Hf", 0.5103, 0.7617, 0.6483], ["O", 0.4953, 0.3871, 0.8464], ["Hf", 0.0815, 0.0727, 0.5626], ["Hf", 0.0181, 0.086, 0.6634], ["O", 0.085, 0.5695, 0.8867], ["O", 0.0636, 0.1827, 0.612], ["O", 0.9338, 0.2994, 0.6769], ["O", 0.9857, 0.9946, 0.8382], ["O", 0.6341, 0.4686, 0.9271], ["Hf", 0.7211, 0.1119, 0.8444], ["O", 0.2476, 0.0669, 0.5705], ["O", 0.2896, 0.8567, 0.5225], ["O", 0.7014, 0.2601, 0.5537], ["Hf", 0.9532, 0.8097, 0.7281], ["O", 0.7067, 0.3129, 0.8131], ["Hf", 0.0179, 0.3386, 0.7279], ["Hf", 0.0116, 0.8227, 0.6313], ["Hf", 0.3805, 0.8511, 0.9261], ["Hf", 0.5412, 0.606, 0.935], ["O", 0.9024, 0.6785, 0.6246], ["Hf", 0.9074, 0.8538, 0.8262], ["O", 0.7286, 0.3392, 0.6313], ["O", 0.6783, 0.5089, 0.6901], ["O", 0.2935, 0.3816, 0.8099], ["O", 0.7944, 0.7538, 0.8538], ["O", 0.45, 0.1974, 0.5873], ["O", 0.4972, 0.7045, 0.8057], ["O", 0.0866, 0.4759, 0.707], ["O", 0.1088, 0.2163, 0.5312], ["Hf", 0.7547, 0.6468, 0.6661], ["O", 0.3942, 0.8844, 0.7922], ["O", 0.5966, 0.1464, 0.9682], ["Hf", 0.1563, 0.5915, 0.5665], ["O", 0.2004, 0.1651, 0.9675], ["O", 0.0911, 0.486, 0.6133], ["O", 0.8784, 0.5222, 0.6741], ["O", 0.4183, 0.0011, 0.9442], ["O", 0.8091, 0.4079, 0.879], ["Hf", 0.8673, 0.3791, 0.8173], ["Hf", 0.6462, 0.3722, 0.8755], ["O", 0.9094, 0.4054, 0.9736], ["Hf", 0.3529, 0.9203, 0.5722], ["O", 0.306, 0.5332, 0.5772], ["O", 0.018, 0.9479, 0.529], ["O", 0.0195, 0.1432, 0.7265], ["O", 0.6989, 0.9898, 0.5708], ["O", 0.7716, 0.9541, 0.8382], ["Hf", 0.1353, 0.3205, 0.8218], ["Hf", 0.3832, 0.2599, 0.8441], ["O", 0.8921, 0.5523, 0.8293], ["O", 0.8674, 0.5706, 0.927], ["O", 0.6772, 0.7809, 0.6407], ["O", 0.1173, 0.015, 0.776], ["Hf", 0.6666, 0.433, 0.5779], ["O", 0.7919, 0.7654, 0.5375], ["O", 0.3971, 0.5542, 0.753], ["Hf", 0.4376, 0.9963, 0.6841], ["Hf", 0.582, 0.1149, 0.5646], ["Hf", 0.1685, 0.0279, 0.8361], ["O", 0.1259, 0.4315, 0.5325], ["O", 0.0324, 0.7809, 0.8599], ["O", 0.4377, 0.1617, 0.667]]}, "structure_after_r2scan": {"lattice_angstrom": [[12.219, 0.0, 0.0], [0.0, 12.219, 0.0], [0.0, 0.0, 31.803]], "sites_fractional": [["In", 0.9788, 0.9734, 0.4663], ["In", 0.1999, 0.29, 0.4923], ["In", 0.0204, 0.5226, 0.4859], ["In", 0.2376, 0.7468, 0.4771], ["In", 0.4841, 0.013, 0.4753], ["In", 0.7224, 0.2316, 0.4879], ["In", 0.4655, 0.453, 0.4816], ["In", 0.7522, 0.7642, 0.4709], ["As", 0.1096, 0.3873, 0.4292], ["As", 0.3439, 0.1385, 0.4374], ["As", 0.1237, 0.8662, 0.4248], ["As", 0.3768, 0.6174, 0.4368], ["As", 0.6189, 0.3645, 0.4345], ["As", 0.8692, 0.1377, 0.435], ["As", 0.6032, 0.8743, 0.4308], ["As", 0.8725, 0.6181, 0.4338], ["In", 0.9965, 0.2497, 0.3836], ["In", 0.2527, 0.0037, 0.3839], ["In", 0.9909, 0.7398, 0.3821], ["In", 0.2512, 0.5013, 0.3847], ["In", 0.4894, 0.2396, 0.3862], ["In", 0.7461, 0.001, 0.3867], ["In", 0.4919, 0.7405, 0.3835], ["In", 0.7444, 0.4941, 0.3857], ["As", 0.125, 0.125, 0.3362], ["As", 0.375, 0.375, 0.3362], ["As", 0.125, 0.625, 0.3362], ["As", 0.375, 0.875, 0.3362], ["As", 0.625, 0.125, 0.3362], ["As", 0.875, 0.375, 0.3362], ["As", 0.625, 0.625, 0.3362], ["As", 0.875, 0.875, 0.3362], ["In", 0.0, 0.0, 0.2881], ["In", 0.25, 0.25, 0.2881], ["In", 0.0, 0.5, 0.2881], ["In", 0.25, 0.75, 0.2881], ["In", 0.5, 0.0, 0.2881], ["In", 0.75, 0.25, 0.2881], ["In", 0.5, 0.5, 0.2881], ["In", 0.75, 0.75, 0.2881], ["As", 0.125, 0.375, 0.2401], ["As", 0.375, 0.125, 0.2401], ["As", 0.125, 0.875, 0.2401], ["As", 0.375, 0.625, 0.2401], ["As", 0.625, 0.375, 0.2401], ["As", 0.875, 0.125, 0.2401], ["As", 0.625, 0.875, 0.2401], ["As", 0.875, 0.625, 0.2401], ["In", 0.0, 0.25, 0.1921], ["In", 0.25, 0.0, 0.1921], ["In", 0.0, 0.75, 0.1921], ["In", 0.25, 0.5, 0.1921], ["In", 0.5, 0.25, 0.1921], ["In", 0.75, 0.0, 0.1921], ["In", 0.5, 0.75, 0.1921], ["In", 0.75, 0.5, 0.1921], ["As", 0.125, 0.125, 0.1441], ["As", 0.375, 0.375, 0.1441], ["As", 0.125, 0.625, 0.1441], ["As", 0.375, 0.875, 0.1441], ["As", 0.625, 0.125, 0.1441], ["As", 0.875, 0.375, 0.1441], ["As", 0.625, 0.625, 0.1441], ["As", 0.875, 0.875, 0.1441], ["In", 0.9993, 0.9985, 0.0944], ["In", 0.2531, 0.2447, 0.0958], ["In", 0.0026, 0.4967, 0.0956], ["In", 0.2486, 0.7529, 0.0976], ["In", 0.5093, 0.992, 0.0957], ["In", 0.7528, 0.2496, 0.0938], ["In", 0.5108, 0.4905, 0.0967], ["In", 0.7559, 0.7523, 0.0944], ["As", 0.1337, 0.3754, 0.0489], ["As", 0.3785, 0.1135, 0.0504], ["As", 0.1376, 0.886, 0.0488], ["As", 0.3806, 0.6218, 0.0549], ["As", 0.6428, 0.3829, 0.0435], ["As", 0.8808, 0.1319, 0.0415], ["As", 0.6552, 0.8996, 0.0434], ["As", 0.8857, 0.6282, 0.0472], ["In", 0.0049, 0.2696, 0.9958], ["In", 0.249, 0.019, 0.9938], ["In", 0.04, 0.732, 0.0053], ["In", 0.2856, 0.4809, 0.0043], ["In", 0.5035, 0.2486, 0.0085], ["In", 0.7435, 0.0631, 0.9817], ["In", 0.5317, 0.7416, 0.0206], ["In", 0.7738, 0.5153, 0.9914], ["O", 0.5108, 0.3748, 0.6172], ["O", 0.2225, 0.8793, 0.9551], ["O", 0.265, 0.1208, 0.8071], ["O", 0.0322, 0.7089, 0.6875], ["O", 0.8232, 0.916, 0.4834], ["O", 0.5961, 0.0709, 0.7984], ["O", 0.1827, 0.4153, 0.9436], ["O", 0.0621, 0.9577, 0.6168], ["O", 0.9891, 0.3607, 0.8568], ["O", 0.4056, 0.8194, 0.6969], ["O", 0.7521, 0.487, 0.5338], ["Hf", 0.9456, 0.0958, 0.7885], ["Hf", 0.4287, 0.0424, 0.7887], ["O", 0.4297, 0.0875, 0.8523], ["O", 0.2419, 0.2909, 0.6002], ["Hf", 0.9594, 0.1211, 0.8955], ["Hf", 0.5748, 0.2961, 0.7603], ["Hf", 0.1857, 0.1177, 0.739], ["Hf", 0.4933, 0.5297, 0.8115], ["Hf", 0.8281, 0.9275, 0.5483], ["Hf", 0.4941, 0.7938, 0.7536], ["O", 0.0869, 0.0091, 0.9011], ["Hf", 0.555, 0.2539, 0.656], ["Hf", 0.2627, 0.2746, 0.9381], ["O", 0.4168, 0.7855, 0.5976], ["Hf", 0.779, 0.3745, 0.6901], ["O", 0.6458, 0.1264, 0.6242], ["Hf", 0.9412, 0.4279, 0.9127], ["O", 0.153, 0.6238, 0.5056], ["Hf", 0.5057, 0.0952, 0.9121], ["Hf", 0.0175, 0.5585, 0.66], ["O", 0.4511, 0.8178, 0.8719], ["O", 0.6177, 0.6111, 0.9885], ["O", 0.9889, 0.2568, 0.9287], ["O", 0.4088, 0.2352, 0.9087], ["O", 0.089, 0.4766, 0.7997], ["O", 0.8573, 0.1739, 0.8483], ["Hf", 0.2955, 0.1425, 0.6222], ["O", 0.8346, 0.0618, 0.927], ["O", 0.7864, 0.1051, 0.7784], ["Hf", 0.3239, 0.7548, 0.8341], ["O", 0.3336, 0.0477, 0.7344], ["O", 0.1515, 0.2711, 0.7551], ["O", 0.7043, 0.5556, 0.6069], ["O", 0.2389, 0.8928, 0.8597], ["O", 0.3259, 0.9763, 0.6341], ["O", 0.6248, 0.8359, 0.7928], ["Hf", 0.7011, 0.9687, 0.761], ["O", 0.9975, 0.8065, 0.9508], ["O", 0.1029, 0.6924, 0.6089], ["O", 0.8527, 0.3945, 0.7493], ["O", 0.8756, 0.0885, 0.5576], ["O", 0.5611, 0.6777, 0.7186], ["Hf", 0.7536, 0.5928, 0.8755], ["O", 0.1771, 0.1229, 0.6746], ["O", 0.0644, 0.1567, 0.8394], ["O", 0.4568, 0.5937, 0.6535], ["O", 0.5999, 0.1194, 0.5012], ["O", 0.6665, 0.2516, 0.7103], ["Hf", 0.8223, 0.2005, 0.602], ["O", 0.9762, 0.9101, 0.6861], ["O", 0.9711, 0.5799, 0.5455], ["O", 0.3406, 0.5662, 0.8403], ["O", 0.9579, 0.7233, 0.7871], ["O", 0.9663, 0.2677, 0.7873], ["O", 0.8707, 0.9126, 0.7683], ["O", 0.1855, 0.6735, 0.8071], ["O", 0.4465, 0.2155, 0.7825], ["O", 0.5463, 0.9371, 0.6471], ["Hf", 0.3782, 0.3797, 0.5756], ["O", 0.1583, 0.6235, 0.978], ["Hf", 0.5013, 0.5186, 0.7048], ["Hf", 0.0296, 0.6179, 0.8299], ["O", 0.8543, 0.8746, 0.608], ["Hf", 0.2058, 0.5737, 0.9239], ["Hf", 0.8214, 0.6127, 0.5643], ["O", 0.8072, 0.7211, 0.7114], ["O", 0.2201, 0.2675, 0.8747], ["O", 0.5198, 0.4451, 0.543], ["O", 0.4873, 0.3487, 0.7044], ["O", 0.8463, 0.0766, 0.645], ["O", 0.366, 0.3328, 0.9845], ["Hf", 0.7109, 0.9496, 0.64], ["O", 0.25, 0.7235, 0.8984], ["O", 0.9053, 0.3276, 0.5802], ["O", 0.6136, 0.6856, 0.8953], ["O", 0.6078, 0.9787, 0.888], ["O", 0.6259, 0.2005, 0.8847], ["Hf", 0.0656, 0.3212, 0.5814], ["O", 0.3507, 0.3467, 0.5125], ["O", 0.7279, 0.9534, 0.7013], ["O", 0.4627, 0.9872, 0.5416], ["Hf", 0.2496, 0.5209, 0.7899], ["O", 0.4603, 0.7564, 0.9598], ["O", 0.366, 0.5481, 0.9426], ["Hf", 0.1053, 0.8469, 0.9106], ["Hf", 0.6244, 0.8328, 0.8576], ["O", 0.528, 0.9607, 0.7393], ["O", 0.5734, 0.4569, 0.7651], ["O", 0.6376, 0.5184, 0.8411], ["Hf", 0.496, 0.7506, 0.6485], ["O", 0.4804, 0.3748, 0.8423], ["Hf", 0.0667, 0.0584, 0.5641], ["Hf", 0.0021, 0.0681, 0.6643], ["O", 0.0602, 0.5513, 0.8905], ["O", 0.0281, 0.1697, 0.6115], ["O", 0.9171, 0.2859, 0.6766], ["O", 0.9724, 0.983, 0.8381], ["O", 0.6011, 0.4603, 0.9226], ["Hf", 0.7083, 0.103, 0.8434], ["O", 0.2324, 0.0558, 0.5719], ["O", 0.2664, 0.8433, 0.5267], ["O", 0.6931, 0.2473, 0.5551], ["Hf", 0.9351, 0.7916, 0.7294], ["O", 0.6929, 0.3012, 0.8121], ["Hf", 0.004, 0.3269, 0.7269], ["Hf", 0.9974, 0.8078, 0.6324], ["Hf", 0.3657, 0.8467, 0.9251], ["Hf", 0.5245, 0.5991, 0.9383], ["O", 0.888, 0.6668, 0.6238], ["Hf", 0.8933, 0.8431, 0.8276], ["O", 0.7171, 0.3257, 0.6319], ["O", 0.6641, 0.4992, 0.6891], ["O", 0.2759, 0.3687, 0.81], ["O", 0.7769, 0.7468, 0.8555], ["O", 0.4384, 0.1872, 0.5861], ["O", 0.471, 0.6928, 0.8045], ["O", 0.0729, 0.4633, 0.7056], ["O", 0.0947, 0.2011, 0.5315], ["Hf", 0.7447, 0.6331, 0.6641], ["O", 0.3724, 0.8751, 0.7916], ["O", 0.5902, 0.1352, 0.9678], ["Hf", 0.1463, 0.5744, 0.5672], ["O", 0.1815, 0.1625, 0.9695], ["O", 0.0799, 0.468, 0.6129], ["O", 0.8674, 0.5079, 0.6719], ["O", 0.3979, 0.9999, 0.9431], ["O", 0.7922, 0.3947, 0.8804], ["Hf", 0.8524, 0.3673, 0.8161], ["Hf", 0.6263, 0.3619, 0.8737], ["O", 0.906, 0.4047, 0.9751], ["Hf", 0.3425, 0.9113, 0.5723], ["O", 0.2954, 0.5153, 0.5773], ["O", 0.0047, 0.9351, 0.5303], ["O", 0.0049, 0.1292, 0.7261], ["O", 0.6824, 0.9731, 0.5708], ["O", 0.7561, 0.9443, 0.8371], ["Hf", 0.119, 0.3089, 0.8221], ["Hf", 0.3673, 0.2469, 0.8429], ["O", 0.8762, 0.5413, 0.8324], ["O", 0.8342, 0.5628, 0.9284], ["O", 0.6635, 0.7666, 0.6414], ["O", 0.1043, 0.0037, 0.7756], ["Hf", 0.6569, 0.4175, 0.5772], ["O", 0.7798, 0.7518, 0.5362], ["O", 0.3793, 0.5362, 0.753], ["Hf", 0.4252, 0.9848, 0.6842], ["Hf", 0.5738, 0.1037, 0.5647], ["Hf", 0.1549, 0.0182, 0.8357], ["O", 0.1129, 0.4173, 0.5322], ["O", 0.0169, 0.768, 0.8625], ["O", 0.4274, 0.1504, 0.6666]]}, "definitions": "The barrier for holes is the channel's valence edge less the insulator's, and that for electrons is the insulator's conduction edge less the channel's. By our own rule, the glass's valence edge passes over one filled level for every 20 anions, which in oxides usually puts it 0.2 to 0.7 eV under the highest, and with nitrogen can put it further. Its conduction edge passes over up to as many empty levels that are spread over fewer than ten atoms.", "run_times": ["r²SCAN and HSE06 on the channel's crystal in our DFT code (8 atoms): 52 s on 16 vCPUs (AMD EPYC).", "melt, quench and vibrations of the glass with PET-MAD, 6 runs (99 atoms): 858 to 1,550 s each on 4 vCPUs (AMD EPYC, Intel Xeon).", "r²SCAN relaxation of the glass in our DFT code, 6 runs (99 atoms): 121 to 575 s each on 16 vCPUs (AMD EPYC, Intel Xeon).", "levels of the glass in our DFT code, once with HSE06 and twice with dielectric-dependent PBE0, 6 runs (99 atoms): 457 to 883 s each on 16 vCPUs (AMD EPYC, Intel Xeon).", "melt and quench of the insulator on the channel with PET-MAD, 10 runs (250 atoms): 777 to 1,558 s each on 16 vCPUs (AMD EPYC, Intel Xeon).", "r²SCAN relaxation of the stack in our DFT code, 10 runs (250 atoms): 407 to 1,021 s each on 16 vCPUs (AMD EPYC, Intel Xeon)."]}